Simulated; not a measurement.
{"material": "Fm-3m NdSb(100) on Pm-3m ScPt₃(100)", "family": "joints between two conductors", "design": {"substrate": "ScPt3", "film": "NdSb", "fit": 1}, "method": "One abrupt interface between two stoichiometric slabs in vacuum, at 0 K, with the film strained to the substrate. Indices are on the axes of each space group's standard setting. Each crystal was relaxed beforehand in r²SCAN+rVV10 in VASP. The learned potential PET-MAD ranked its faces and endings, and with D3 chose the arrangement, and but for magnetic metals and some other magnets set the film's thinning and inner displacements and each slab's far face, which DFT holds as they are. r²SCAN+rVV10 in our DFT code (PAW, 480 eV, dipole correction) relaxed up to 6 Å on each side of the interface, and the same atoms of each slab alone, for up to three pairs of endings. The values are those of the pair with the highest work of separation less the cost of its two cuts, which is the potential's less what the bare slabs gain in DFT.", "check_against_measurements": {"summary": "The works were compared with published values for 30 pairs. The 6 pairs of solid elements, whose values rest on estimated surface energies, were 0.27 J/m² off (root mean square), but the 24 of a metal on a carbide, nitride or boride, mostly measured as liquid drops and then raised by 28% (the median by which the solid metals' calculated surface energies exceed their liquids' measured surface tensions), were 1.3 J/m² too high on average, and their differences hardly beat predicting none (1.15 against 1.26 J/m²). The work functions of 41 faces, nearly all of elements, were 0.31 eV off, and 0.11 eV too low on average. Works between other compounds, and the distance, are unchecked. About a fifth of the library was added after this comparison: most of its magnets, ordered alloys and semimetals, every crystal of over 24 atoms, and those with Pr, Nd or a noble gas.", "properties": {"work of separation": {"bar": "missed, with an error in a change of 1.18 J/m², against a bar of 0.45 and 1.44 for predicting no change", "least_change_taken_as_resolved": "1.45 J/m²"}, "contact potential": {"bar": "missed, with an error in a change of 0.41 eV, against a bar of 0.30 and 0.82 for predicting no change", "least_change_taken_as_resolved": "0.45 eV"}}}, "warnings": ["The 4f electrons of Nd are held in the core, as for a trivalent atom, by pslibrary's PAW files with an added f projector that was set by agreement with VASP.", "Nothing tests whether the two crystals would react, or whether this interface could be grown. Other faces, endings or oxygen contents can give very different values."], "caution": "Some of these results are doubtful; see the notes after them.", "substrate": {"formula": "ScPt3", "space_group": "Pm-3m", "lattice_lengths_A": [3.973, 3.973, 3.973], "face": "(100)", "cells_in_the_ending": 1, "outer_planes_before_relaxing": "Pt₂, ScPt at 2.0 Å", "bare_work_function_eV": 5.25}, "film": {"formula": "NdSb", "space_group": "Fm-3m", "lattice_lengths_A": [6.386, 6.386, 6.386], "face": "(100)", "cells_in_the_ending": 1, "outer_planes_before_relaxing": "NdSb, NdSb at 3.2 Å", "note": "The lattice lengths are the unstrained crystal's, and the bare levels the strained film's.", "bare_work_function_eV": 3.97}, "fit": "4 cells of NdSb(100) on 5 of ScPt₃(100), with [01-1] along [012], in 78.9 Å² and 92 atoms; the film is strained by −1.6% and −1.6% in the plane and +0.4% along its normal", "values": {"work_of_separation_J_per_m2": 2.54, "shortest_distance_across_A": 2.71, "contact_potential_eV": -1.28}, "standard_errors": {}, "definitions": {"work_of_separation_J_per_m2": "The energy to part the interface into two relaxed slabs, with the film still strained.", "shortest_distance_across_A": "The shortest distance between an atom of the substrate and one of the film.", "contact_potential_eV": "The film's work function less the substrate's, on the bare faces that join."}, "search": ["the learned potential PET-MAD, with D3's dispersion, relaxed 32 placings of 2 pairs of endings, and has a work of separation of 2.74 J/m² for this one", "ScPt₃ ends, before relaxing and in one cell of its face, in Pt₂, ScPt at 2.0 Å", "NdSb ends, before relaxing and in one cell of its face, in NdSb, NdSb at 3.2 Å", "the potential has no spin, and was given La in place of Nd"], "other_endings": ["in the same DFT with ScPt₃ ending in ScPt, Pt₂ at 2.0 Å, which ranks 0.37 J/m² behind: contact potential −0.67 eV and work of separation 2.14 J/m² (its joined cell's furthest atom, of Nd, moved 0.33 Å)"], "bonding": "shortest distance across 2.71 Å (Sb–Pt, the film's atom first); contacts within 1.17 times their covalent radii and 0.7 Å of both atoms' shortest: Sb–Pt 10.1 per nm² at 2.71–2.75 Å, Nd–Pt 12.7 per nm² at 2.73–3.14 Å", "structure": {"cell_A": [[3.973, 7.947, 0.0], [-7.947, 3.973, 0.0], [0.0, 0.0, 35.84]], "symbols": "Sc Pt Pt Pt Sc Pt Pt Pt Sc Pt Pt Pt Sc Pt Pt Pt Sc Pt Pt Pt Sc Pt Pt Pt Sc Pt Pt Pt Sc Pt Pt Pt Sc Pt Pt Pt Sc Pt Pt Pt Sc Pt Pt Pt Sc Pt Pt Pt Sc Pt Pt Pt Sc Pt Pt Pt Sc Pt Pt Pt Nd Sb Nd Sb Nd Sb Nd Sb Nd Sb Nd Sb Nd Sb Nd Sb Nd Sb Nd Sb Nd Sb Nd Sb Nd Sb Nd Sb Nd Sb Nd Sb", "substrate_atoms": 60, "positions_from_the_learned_potential_A": [[-3.97, 3.97, 6.81], [-1.99, 5.96, 6.88], [-3.97, 5.96, 8.83], [-1.99, 3.97, 8.83], [-3.98, 3.97, 10.82], [-1.99, 5.96, 10.83], [-3.97, 5.96, 12.77], [-1.98, 3.97, 12.79], [-3.93, 3.96, 14.77], [-2.04, 5.99, 14.75], [-4.04, 5.93, 16.8], [-2.01, 3.96, 16.79], [-3.97, 7.95, 6.81], [-1.99, 9.93, 6.88], [-3.97, 9.93, 8.83], [-1.99, 7.95, 8.83], [-3.98, 7.95, 10.82], [-1.99, 9.93, 10.83], [-3.98, 9.93, 12.78], [-1.99, 7.95, 12.78], [-3.97, 7.95, 14.83], [-2.02, 9.89, 14.75], [-3.91, 9.97, 16.8], [-1.95, 7.88, 16.8], [-3.97, 11.92, 6.81], [-5.96, 5.96, 6.88], [0.0, 1.99, 8.83], [-5.96, 3.97, 8.83], [3.97, 7.95, 10.82], [-5.96, 5.96, 10.83], [-0.0, 1.98, 12.79], [-5.96, 3.97, 12.8], [3.93, 7.96, 14.77], [-5.93, 6.01, 14.75], [-0.01, 2.01, 16.79], [-5.96, 3.98, 16.53], [0.0, 3.97, 6.81], [1.98, 5.96, 6.88], [0.0, 5.96, 8.83], [1.99, 3.97, 8.83], [-0.0, 3.97, 10.82], [1.99, 5.96, 10.83], [-0.0, 5.96, 12.8], [-5.96, 7.94, 12.77], [-0.01, 3.93, 14.78], [2.03, 5.92, 14.75], [-0.0, 5.96, 16.53], [1.95, 4.04, 16.8], [0.0, 7.95, 6.81], [-1.99, 1.99, 6.88], [0.0, 9.93, 8.83], [1.99, 7.95, 8.83], [-0.0, 7.95, 10.82], [-1.99, 1.99, 10.83], [-3.97, 1.99, 12.79], [1.98, 7.95, 12.79], [0.01, 7.99, 14.77], [-1.99, 1.99, 14.8], [0.01, 9.91, 16.8], [2.01, 7.96, 16.79], [-0.98, 8.9, 28.87], [-3.96, 7.91, 29.03], [-3.96, 7.9, 25.69], [-0.98, 8.89, 25.68], [-0.98, 8.9, 22.4], [-3.96, 7.91, 22.42], [-3.96, 7.93, 19.1], [-0.98, 8.9, 19.12], [-2.97, 4.93, 28.87], [-5.95, 3.93, 29.03], [-5.95, 3.92, 25.69], [-2.97, 4.92, 25.68], [-2.97, 4.94, 22.4], [-5.95, 3.94, 22.47], [-5.96, 3.92, 19.23], [-2.98, 4.95, 19.12], [2.99, 6.91, 28.87], [0.01, 5.92, 29.03], [0.01, 5.91, 25.69], [2.99, 6.91, 25.68], [2.99, 6.92, 22.4], [0.01, 5.92, 22.47], [-0.0, 5.91, 19.23], [2.96, 6.93, 19.11], [1.01, 2.94, 28.87], [-1.98, 1.95, 29.03], [-1.97, 1.94, 25.69], [1.01, 2.93, 25.68], [1.01, 2.94, 22.4], [-1.98, 1.95, 22.47], [-1.98, 1.97, 19.21], [1.01, 2.93, 19.11]], "relaxed_positions_A": [[-3.97, 3.97, 6.81], [-1.99, 5.96, 6.88], [-3.97, 5.96, 8.83], [-1.99, 3.97, 8.83], [-3.98, 3.97, 10.82], [-1.99, 5.96, 10.83], [-3.97, 5.96, 12.78], [-1.98, 3.97, 12.8], [-3.93, 3.96, 14.78], [-2.03, 5.98, 14.76], [-4.03, 5.92, 16.78], [-2.0, 3.95, 16.8], [-3.97, 7.95, 6.81], [-1.99, 9.93, 6.88], [-3.97, 9.93, 8.83], [-1.99, 7.95, 8.83], [-3.98, 7.95, 10.82], [-1.99, 9.93, 10.83], [-3.98, 9.94, 12.78], [-1.98, 7.95, 12.78], [-3.97, 7.95, 14.82], [-2.01, 9.89, 14.76], [-3.91, 9.97, 16.79], [-1.95, 7.88, 16.78], [-3.97, 11.92, 6.81], [-5.96, 5.96, 6.88], [0.0, 1.99, 8.83], [-5.96, 3.97, 8.83], [3.97, 7.95, 10.82], [-5.96, 5.96, 10.83], [0.0, 1.98, 12.8], [-5.96, 3.97, 12.81], [3.93, 7.96, 14.78], [-5.93, 6.0, 14.76], [-0.02, 2.0, 16.79], [-5.96, 3.97, 16.54], [0.0, 3.97, 6.81], [1.98, 5.96, 6.88], [0.0, 5.96, 8.83], [1.99, 3.97, 8.83], [-0.0, 3.97, 10.82], [1.99, 5.96, 10.83], [-0.0, 5.96, 12.81], [-5.96, 7.94, 12.78], [-0.02, 3.93, 14.78], [2.03, 5.93, 14.76], [0.0, 5.97, 16.54], [1.95, 4.04, 16.79], [0.0, 7.95, 6.81], [-1.99, 1.99, 6.88], [0.0, 9.93, 8.83], [1.99, 7.95, 8.83], [-0.0, 7.95, 10.82], [-1.99, 1.99, 10.83], [-3.98, 1.99, 12.8], [1.98, 7.94, 12.8], [0.02, 7.99, 14.78], [-1.99, 1.99, 14.79], [0.02, 9.91, 16.8], [2.01, 7.97, 16.79], [-0.99, 8.91, 28.75], [-3.97, 7.92, 28.91], [-3.97, 7.91, 25.57], [-0.99, 8.91, 25.55], [-0.99, 8.91, 22.36], [-3.97, 7.92, 22.36], [-3.97, 7.93, 19.1], [-0.97, 8.91, 19.12], [-2.97, 4.94, 28.75], [-5.96, 3.95, 28.91], [-5.95, 3.94, 25.57], [-2.97, 4.94, 25.55], [-2.97, 4.94, 22.37], [-5.95, 3.94, 22.41], [-5.96, 3.93, 19.27], [-2.97, 4.94, 19.12], [2.99, 6.93, 28.75], [0.0, 5.94, 28.91], [0.01, 5.93, 25.57], [2.99, 6.92, 25.55], [2.98, 6.92, 22.36], [0.01, 5.93, 22.41], [0.0, 5.92, 19.27], [2.97, 6.94, 19.12], [1.0, 2.95, 28.75], [-1.98, 1.96, 28.91], [-1.98, 1.95, 25.57], [1.0, 2.95, 25.55], [1.0, 2.95, 22.36], [-1.98, 1.96, 22.4], [-1.98, 1.97, 19.23], [1.0, 2.93, 19.11]], "largest_force_eV_per_A": 0.014}, "notes_on_the_results": {"warnings": ["NdSb has few states at its Fermi level, which its faces, strain or doping can therefore move, and it's calculated without spin–orbit coupling."]}, "run_times": ["structure search with the learned potential PET-MAD and D3 (92 atoms): 128 s on 16 vCPUs (AMD EPYC).", "r²SCAN+rVV10 relaxation of a slab in our DFT code, 5 runs (32 to 92 atoms): 37 to 465 s each on 16 vCPUs (AMD EPYC, Intel Xeon).", "r²SCAN+rVV10 single point of a slab in our DFT code, 2 runs (92 atoms): 372 to 903 s each on 60 vCPUs (AMD EPYC, Intel Xeon).", "r²SCAN+rVV10 single point of a slab in our DFT code, 3 runs (32 to 60 atoms): 102 to 378 s each on 16 vCPUs (AMD EPYC, Intel Xeon)."]}